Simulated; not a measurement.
{"formula": "Na2Pt(OH)6", "space_group": "P-3", "property": "Bader charges", "method": {"name": "r²SCAN+rVV10, with Bader's analysis of the density", "program": "our DFT code", "known_error": "In our tests on over 100 crystals, our DFT code's and VASP's mean charges of an element differed by 0.01 e in the median, and by about 0.3 e at most, in perchlorates, where our DFT code's match a calculation with all the electrons."}, "notes": ["A Bader charge is not an oxidation state: in a salt it's usually smaller, and in an alloy it also counts how the atoms share the space.", "Our own script averages the atoms' charges, and gives any maximum of the density on a bond between two like atoms of a non-metal or metalloid to those atoms.", "The values leave out spin–orbit coupling.", "The remaining notes are on the crystal's structure and ground state.", "In our tests on compounds of Rh, Ir, Pd, Pt or Au with oxygen or a halogen, the gap in r²SCAN+rVV10 was typically 30 to 50% narrower than HSE06's, which may itself be too wide."], "values": {"mean_charges_e": {"Na": 0.89, "Pt": 1.63, "O": -1.16, "H": 0.59}, "mean_basin_volumes_Å3": {"Na": 8.0, "Pt": 12.7, "O": 15.0, "H": 2.0}}, "structure": {"cell": {"a": 5.758, "c": 4.545}, "sites": [["Na", "2d", "1/3", "2/3", -0.056], ["Pt", "1a", 0, 0, 0], ["O", "6g", 0.0216, 0.3025, 0.247], ["H", "6g", 0.1479, 0.3325, 0.4057]], "relaxed_in": "r²SCAN+rVV10", "starting_structure": "a measured one, of the deuterated compound, from the Crystallography Open Database"}, "ground_state": {"method": "r²SCAN+rVV10", "program": "our DFT code", "energy_above_hull_meV_per_atom": 0, "magnetic_order": "none"}, "notes_on_the_results": {"notes": ["The remaining notes are on the crystal's structure and ground state.", "Its volume ends 7% smaller than in the measured structure from which it began. The calculation leaves out thermal and zero-point expansion."]}, "run_times": {"this_property": ["Our DFT code, r²SCAN+rVV10 single point with Bader charges (15 atoms, 324 k-points): 5 s on 16 vCPUs (AMD EPYC)."]}}